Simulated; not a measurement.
{"formula": "CoCr3Te8", "space_group": "C2/m", "property": "Bader charges", "method": {"name": "r²SCAN+rVV10, with Bader's analysis of the density", "program": "our DFT code", "known_error": "In our tests on over 100 crystals, our DFT code's and VASP's mean charges of an element differed by 0.01 e in the median, and by about 0.3 e at most, in perchlorates, where our DFT code's match a calculation with all the electrons."}, "notes": ["Sites are numbered by element in the order of the structure's list, and are given only where an element's atoms differ by 0.05 e or more.", "A Bader charge is not an oxidation state: in a salt it's usually smaller, and in an alloy it also counts how the atoms share the space.", "Our own script averages the atoms' charges, and gives any maximum of the density on a bond between two like atoms of a non-metal or metalloid to those atoms.", "Electrons between the atoms, as in an electride, count as an atom's unless the density has a maximum there.", "The values leave out spin–orbit coupling.", "The remaining notes are on the crystal's structure and ground state.", "r²SCAN+rVV10 can give a metal moments that are too large, or that the real one lacks, and can choose the wrong order."], "values": {"mean_charges_e": {"Co": 0.2, "Cr": 0.91, "Te": -0.37}, "charges_of_unlike_sites_e": {"Te1": -0.36, "Te2": -0.45, "Te3": -0.33}, "mean_basin_volumes_Å3": {"Co": 12.2, "Cr": 12.0, "Te": 31.8}}, "structure": {"cell": {"a": 13.297, "b": 7.678, "c": 8.915, "beta": 138.38}, "sites": [["Co", "2a", 0, 0, 0], ["Cr", "2b", 0, 0.5, 0], ["Cr", "4e", 0.25, 0.25, 0], ["Te", "4i", 0.0354, 0, 0.7513], ["Te", "4i", 0.4633, 0, 0.2583], ["Te", "8j", 0.2024, 0.2401, 0.2449]], "relaxed_in": "r²SCAN+rVV10", "starting_structure": "a calculated one, made by putting other elements into a structure from the Materials Project or the Crystallography Open Database and relaxing it with the learned potential PET-OMat"}, "ground_state": {"method": "r²SCAN+rVV10", "program": "our DFT code", "energy_above_hull_meV_per_atom": 47, "magnetic_order": "antiferromagnetic"}, "run_times": {"this_property": ["Our DFT code, r²SCAN+rVV10 single point with Bader charges (24 atoms, 180 k-points, spin-polarised): 2.5 min on 16 vCPUs (AMD EPYC)."]}}